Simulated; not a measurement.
{"formula": "CaCo2B6", "space_group": "Immm", "property": "relaxed structure and formation energy", "method": {"name": "r²SCAN", "program": "dft", "known_error": "On alloys and other crystals with few anions or none in our tests, it missed measured formation enthalpies by 0.05 eV per atom and volumes by 1.5% on average. Its competing phases and elements may have used any of our builds. Put on one zero, their energies agreed within 0.13 meV per atom in nine of ten, but about one magnetic run in fifty ended in another state."}, "notes": ["A learned potential took the relaxation's first steps, and DFT finished it. No distortion of lower symmetry was looked for, except any that an order of spins or orbitals brings, so the crystal may be unstable against one.", "The hull is built from a list of measured and predicted phases of these elements, in the same method. Most of those were relaxed by a learned potential and then loosely by DFT, which in a few left the potential's cell as it was.", "In our tests the cohesive energies of 22 transition metals missed by 0.4 eV per atom on average, and a compound carries its elements' errors in proportion.", "The states at the Fermi level are averaged over about 0.1 eV.", "A label such as B1 counts that element's sites, in the structure's order.", "The formation energy is relative to fcc Ca, ferromagnetic fcc Co (lower in r²SCAN than its usual form) and α-rhombohedral B.", "Our list of phases has no other structure of this formula, so none was compared.", "r²SCAN puts the magnetic metals Cr, Fe and Co too low in energy beside many of their compounds, so one that has been made can seem unstable, most of all where that element is among its competing phases. In our tests, the formation energies of CoSb, Co₂P, Zr₂Co, HfCo₂, FeGe, FeSi and Cr₃Si lay about 0.1 to 0.2 eV per atom above measured ones, but those of Pt's alloys with Cr or Fe (CrPt₃, FePt, FePt₃ and Fe₃Pt) lay about as far below."], "values": {"formation_energy_eV_per_atom": -0.355, "energy_above_hull_meV_per_atom": 49, "cohesive_energy_eV_per_atom": 5.76, "band_gap_eV": 0.0, "states_at_fermi_level_per_eV_per_atom": 0.2, "unenhanced_sommerfeld_coefficient_mJ_per_K2_per_mol_of_atoms": 0.47, "density_g_per_cm3": 4.69, "volume_Å3_per_atom": 8.76, "magnetic_order": "none", "dimensions_of_bonding": 3, "is_polar": false, "nearest_neighbours_Å": {"B–B": 1.71, "Co–B": 2.03, "Ca–B": 2.72}, "neighbours": {"Ca": "16 B (4 at 2.72, 8 at 2.77 and 4 at 2.89 Å) and 2 Ca at 3.10 Å", "Co": "10 B (2 at 2.03, 4 at 2.14 and 4 at 2.21 Å) and 1 Co at 2.62 Å", "B1": "3 B (2 at 1.71 and 1 at 1.74 Å), 4 Co at 2.21 Å and 2 Ca at 2.72 Å", "B2": "3 B (1 at 1.71 and 2 at 1.80 Å), 3 Co (1 at 2.03 and 2 at 2.14 Å) and 3 Ca (2 at 2.77 and 1 at 2.89 Å)"}, "shortest_distances_of_other_pairs_Å": {"Ca–Co": 3.2}, "lowest_mixture_of_other_formulas": [{"formula": "CaB6", "space_group": "Pm-3m", "share_of_atoms": 0.518, "formation_energy_eV_per_atom": -0.477, "structure_is_from": "the Materials Project"}, {"formula": "CaCo4B4", "space_group": "P4_2/n", "share_of_atoms": 0.333, "formation_energy_eV_per_atom": -0.343, "structure_is_from": "OQMD"}, {"formula": "CoB", "space_group": "Pnma", "share_of_atoms": 0.148, "formation_energy_eV_per_atom": -0.287, "structure_is_from": "the Materials Project"}], "energy_above_that_mixture_meV_per_atom": 49}, "structure": {"cell": {"a": 3.096, "b": 6.206, "c": 8.21}, "sites": [["Ca", "2a", 0, 0, 0], ["Co", "4j", 0.5, 0, 0.3405], ["B", "4h", 0, 0.14, 0.5], ["B", "8l", 0, 0.2345, 0.3047]], "relaxed_in": "r²SCAN", "before_relaxation": {"source": "a calculated one from the Open Quantum Materials Database", "space_group": "Immm", "cell": {"a": 3.11, "b": 6.21, "c": 8.244}, "sites": [["Ca", "2a", 0, 0, 0], ["Co", "4j", 0.5, 0, 0.3403], ["B", "4h", 0, 0.1403, 0.5], ["B", "8l", 0, 0.2348, 0.3048]]}}, "notes_on_the_results": {"notes": ["The relaxed crystal is itself among the listed phases, one from OQMD.", "No lower state came from starting with parallel or opposed spins.", "It has no gap, as the valence and conduction bands overlap, by at least 0.43 eV."]}, "run_times": {"relaxation_and_ground_state": ["The learned potential PET-OMat, first guess at the structure, which DFT may not use (9 atoms): 12 s on 4 vCPUs (AMD EPYC).", "r²SCAN single point, 8 runs (9 atoms): from 6 s (432 k-points, light settings) to 13 s (432 k-points, spin-polarised, light settings) on 4 vCPUs (AMD EPYC), summing to 74 s.", "r²SCAN single point, 4 runs (18 atoms, spin-polarised, light settings): from 7 s (216 k-points) to 12 s (288 k-points) on 16 vCPUs (AMD EPYC), summing to 40 s.", "r²SCAN relaxation, 2 runs (9 atoms): 9 s (576 k-points, 7 steps) and 10 s (1,152 k-points, 4 steps) on 16 vCPUs (AMD EPYC).", "r²SCAN single point with band energies, 2 runs (9 atoms, 640 k-points): 9 s (bands at 476 k-points) and 20 s (bands at 1,667 k-points) on 16 vCPUs (AMD EPYC).", "r²SCAN single point with band energies, 2 runs (9 atoms, 640 k-points): 9 s (bands at 10 k-points) and 11 s (bands at 19 k-points) on 4 vCPUs (AMD EPYC).", "Together these used 31 vCPU-minutes."]}}